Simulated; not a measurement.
{"formula": "MgSO4", "space_group": "Pnma", "property": "point defect", "of": {"defect": "interstitial O"}, "method": {"name": "r²SCAN supercell at one k-point, searched from several starting structures in PBEsol, corrected for its size, and set against HSE06's band edges", "program": "VASP 6.6.1, with our DFT code for the band edges and the permittivity, and pydefect 0.10.1 for the correction"}, "notes": ["Charges from +2 to −2 were calculated, in a supercell of 96 atoms whose images lie 10.9 Å apart. There, at one mean-value k-point, away from Γ, VASP relaxed 16 defect structures with PBEsol, and then, with r²SCAN, the best at each charge that the defect held. A relaxation stops, often at its first step in the second functional, once it is predicted to gain under 4 meV more in the first or 8 meV in the second, and that gain is counted. One that runs out of steps may have up to 50 meV left. The size correction (after Kumagai and Oba) uses a static permittivity of 6.6 to 9.5 by axis.", "Each charge's spin was chosen at a k-point that splits degenerate levels, and in PBEsol unless another came close there, so a higher one may be the true one. Only its likeliest places were calculated, so a lower one may have been missed. Only the nearest neighbours are listed, so longer bonds may be left out.", "The remaining notes are on the crystal's structure and ground state.", "The gap in r²SCAN is typically 20 to 30% too narrow, by our tests."], "caution": "Some of these results are doubtful; see the notes after them.", "values": {"stable_charges": null, "transition_levels": null, "formation_energy_with_fermi_level_at_valence_band_top_eV": null, "formation_energy_with_fermi_level_in_mid_gap_eV": null}, "structure": {"cell": {"a": 8.611, "b": 6.66, "c": 4.756}, "sites": [["Mg", "4a", 0, 0, 0], ["S", "4c", 0.1788, 0.25, 0.476], ["O", "4c", 0.1244, 0.25, 0.7728], ["O", "4c", 0.3529, 0.25, 0.4613], ["O", "8d", 0.1249, 0.0674, 0.3367]], "relaxed_in": "r²SCAN", "starting_structure": "a measured one from the Crystallography Open Database"}, "ground_state": {"method": "r²SCAN", "program": "our DFT code", "energy_above_hull_meV_per_atom": 5, "magnetic_order": "none"}, "notes_on_the_results": {"notes": ["The band edges are HSE06's, by our DFT code, 7.8 eV apart. Aligned by the mean electrostatic potential, HSE06's valence-band top lies 0.87 eV below r²SCAN's, and its conduction-band bottom 0.37 eV above r²SCAN's, whose gap is 6.59 eV with the supercell's settings. Unless it is said below, a deep level stays put while those edges move, so its depth changes by that edge's shift.", "The defect's levels aren't settled, since at a charge of −2 a run didn't finish or didn't settle.", "The study goes on without counting those runs of the defect, so none of the numbers below is settled. As the Fermi level rises through the gap, the defect's charge goes from +2 to +1, then 0, then −2. (+2/+1) lies 0.55 eV above the valence-band top and 7.29 eV below the conduction-band bottom. (+1/0) lies 1.40 eV above the valence-band top and 6.44 eV below the conduction-band bottom. (0/−2) lies 4.01 eV above the valence-band top and 3.83 eV below the conduction-band bottom. It takes more than one electron at once (negative U), and there the charge −1 lies 0.47 eV higher.", "At a charge of −2, it has 1 S at 1.56 Å and 2 Mg at 1.96 to 2.03 Å, and one O atom has moved 1.1 Å away from it. At a charge of 0, it has 1 O at 1.45 Å and 1 S at 1.55 Å. At a charge of +1, with one unpaired electron and 73% of the atoms' spin on one O, it has 1 O at 1.35 Å. At a charge of +2, it has 2 O at 1.42 to 1.47 Å.", "Formation energy, not settled: 3.50 eV with the Fermi level in mid-gap (1.55 eV at the valence-band top and −4.16 eV at the conduction-band bottom), under the conditions of growth that favour the defect most, with a chemical potential, counted from the element at 0 K, of −1.10 eV for O, in equilibrium with O₂ gas at 1000 K and 1 bar. Under the conditions that favour it least, it costs 1.15 eV more. Where the energy is below zero, the defect would form until it had moved the Fermi level.", "At a charge of −1 the defect can capture an electron from the conduction-band bottom, which frees 4.30 eV. Its luminescence isn't settled, since its levels aren't, so these numbers are only for information. The atoms then move, by 3.8 amu^½ Å in mass-weighted distance, and give 2.27 eV to phonons, so the emission peaks at 2.03 eV. Of that relaxation, 0.57 eV is the correction for the cell's size, mostly for the ions' polarisation beyond it. The motion and its forces are only those within the cell. By the forces that set off that motion, the phonons' mean energy is 84 meV, and so the Huang–Rhys factor is 27. That makes the band 1.03 eV wide at half its height in the cold, and 1.07 eV at 300 K. The two states' parabolas cross 0.45 eV up, which is the classical barrier to capture without light. Any error in HSE06's gap passes into these energies. This capture is at the level (−1/−2), 3.55 eV above the valence-band top and 4.30 eV below the conduction-band bottom. That isn't among the levels above, since the state at a charge of −1 misses being stable by 0.47 eV where it comes nearest. In that state, with one unpaired electron and 65% of the atoms' spin on one O, it has 1 S at 1.55 Å and 1 Mg at 1.97 Å, and one O atom has moved 1.1 Å away from it.", "At a charge of −2 at least one starting structure didn't settle, or rearranged the whole cell, and is left out.", "The remaining notes are on the crystal's structure and ground state.", "The crystal lies 5 meV per atom above another structure of this formula, a measured one (COD 2300128) in space group Cmcm."], "on_the_method": {"known_error": "This sort of defect wasn't checked systematically, but donors' levels deeper than 0.1 eV were 0.4 eV from measured ones on average, and anion vacancies' 0.6 eV; formation energies were 0.5 eV off for Schottky and Frenkel pairs, nearly all in halides, and a like calculation of neutral oxygen vacancies was 0.8 eV off."}}, "run_times": {"this_property": ["Our DFT code, r²SCAN single point (24 atoms, 36 k-points): 7 s on 4 vCPUs (Intel Xeon).", "Our DFT code, HSE06 single point with band energies (24 atoms, 24 k-points, bands at 2 k-points): 49 s on 16 vCPUs (Intel Xeon).", "Our DFT code, r²SCAN single point with band energies (24 atoms, 90 k-points, bands at 4 k-points): 18 s on 4 vCPUs (Intel Xeon).", "Our DFT code, r²SCAN DFPT Γ-point phonons, permittivity and Born charges with their ground state (24 atoms, 36 k-points, further k-points of its own for the field's response): 1.9 min on 4 vCPUs (Intel Xeon 6975P-C).", "pydefect, finite-size charge corrections, 16 runs: 2 to 3 s each on 4 vCPUs (AMD EPYC), summing to 35 s.", "Its runs, timed or not, include those on the perfect crystal, and any on an element, but not those behind its hull of competing phases."]}}